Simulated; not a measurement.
{"material": "amorphous SiO₂/largely crystalline HfO₂ with an oxide layer of 75% Sm and 25% Al", "family": "dipole layers between amorphous silica and largely crystalline hafnia", "design": {"dopant": "Sm", "codopant": "Al", "share": 25}, "added_cations_1e14_per_cm2": {"Al": 1.81, "Sm": 5.44}, "method": "Learned potentials made this structure. NEP89 quenched the two films, and PET-MAD relaxed them, and then, with every mass set to 25 u, melted the middle of the stack at 5000 K, held it at 3200 K for 4.5 ps, cooled it to 1400 K in 9 ps and then to 100 K, and relaxed it. r²SCAN in our DFT code at 500 eV (PAW, Γ point, dipole correction) then relaxed it for up to 12 steps, towards 0.12 eV/Å. Atoms tagged 0 stayed where the potentials put them, and those tagged 2 moved as one body. The undoped stacks' and crystalline oxides' values were calculated beforehand in our DFT code, with the same PAW files. A threshold shift is the vacuum step of a blank, which is the same stack with a layer of HfO₂, less this stack's. The learned potential is poor for open 4f shells, so it melted Y in place of Sm, and only the DFT relaxation tells the two apart. There Sm is trivalent, with its 4f electrons held in the core, so their levels are left out of the gap.", "check_against_measurements": "This method missed its check: for six elements, differences between mean shifts were 0.32 V off, where 0.25 was allowed and predicting no change gives 0.44. That supports a large change's direction, and not its size. The other quantities are unchecked. Measured with Al alone, in other stacks: +40 mV for each 10¹⁴/cm² (Suarez-Segovia et al., IEEE Electron Device Letters), and +0.12 V for 0.56 nm of its oxide (Zheng et al., IEEE Transactions on Electron Devices, 2022). No measured shift was compared for Sm.", "limits": "There is no silicon channel, gate metal or fixed charge, and the layer was put at the interface by hand. The potentials have no explicit long-range electrostatics. PET-MAD's energies favour large dipoles more than r²SCAN's do, so it probably exaggerates differences between layers. The slab's free faces can set its gap. The melt's height is fixed by an assumed volume for each oxide, which the added thickness mostly repeats.", "note": "This is one small glass. Its step scatters from glass to glass by 0.6 to 1.2 V, depending on the layer, so only the mean of many is a prediction. A state's shares are as our DFT code divides it among the atoms, and another division would give other shares.", "caution": "Some of these results are doubtful; see the notes after them.", "zero_of_the_shifts": "The blank only adds HfO₂ to HfO₂, which should shift nothing, yet its vacuum step lies 0.26 ± 0.05 V from that of the stack with no layer, for an unknown cause. So the zero of these shifts is unsure by about that much, and those from the blank were mostly more negative than the measured ones.", "threshold_shift_of_all_cells_V": {"mean": -0.41, "standard_error": 0.08, "cells": 128, "mean_from_the_stack_with_no_layer": -0.145}, "r2SCAN": {"vacuum_step_hafnia_less_silica_eV": 0.822, "slab_gap_eV": 3.541, "highest_filled_state_shares": {"Si": 0.0, "O": 0.95, "Hf": 0.05, "Sm": 0.0, "Al": 0.0}, "lowest_empty_state_shares": {"Si": 0.25, "O": 0.68, "Hf": 0.0, "Sm": 0.06, "Al": 0.0}, "threshold_shift_V": -2.215, "largest_force_left_eV_per_angstrom": 0.129, "dopants": {"Al": {"effective_coordination_number": 3.97, "oxygen_bond_angstrom": 1.794, "share_of_its_oxygens_on_Si": 0.75, "share_of_its_oxygens_on_Hf": 0.25}, "Sm": {"effective_coordination_number": 4.61, "oxygen_bond_angstrom": 2.304, "share_of_its_oxygens_on_Si": 0.43, "share_of_its_oxygens_on_Hf": 0.64}}, "Si_O_Si_bridges": 41, "oxygens_on_one_Si": 14, "O_O_bonds": 0}, "structure_from_the_learned_potentials": {"cell_angstrom": [10.5, 10.5, 29.0], "elements": "Si O O O O O O O O O Si Si O Si O O O O O Si O O Si Si Si O O Si O O O O O Si Si Si Si O O O Si O Si O O Si O Si O O O O O O O Si Si O O Si O Si Si O O Si O O O O O Si Hf Hf O Hf Hf O O O Hf O Hf O O O O O O O O O O O Hf Hf O O O O O O O O O O O Hf O O O Hf O Hf Hf O Hf O O Hf O Hf Hf O O Hf O O Hf O O Hf Hf O Hf O O O Hf O Hf O O Hf O Sm O O O Sm O O O O Sm O O O Sm Al Al Sm Sm O", "tags": "01001000000011111010000110011010001111010101011010101011001001100001111011121212221222222221112211222112122112121211121212221112211121211112122111111111111111111111", "positions_angstrom": [[1.001, 0.464, 6.165], [0.662, 9.355, 10.065], [0.733, 9.462, 5.538], [10.414, 1.648, 5.824], [2.54, 9.296, 11.702], [9.079, 9.995, 8.502], [3.467, 5.588, 7.377], [7.79, 6.24, 5.177], [2.524, 7.428, 5.552], [0.857, 7.606, 7.49], [3.625, 1.691, 6.629], [9.263, 5.832, 5.76], [8.783, 1.949, 12.217], [7.451, 10.034, 15.202], [6.06, 1.784, 12.115], [7.19, 4.09, 11.904], [7.48, 6.668, 11.386], [1.061, 4.887, 7.727], [0.413, 8.498, 13.094], [0.24, 6.236, 8.12], [2.949, 3.075, 7.115], [9.174, 3.035, 7.857], [0.988, 7.881, 5.888], [8.114, 5.226, 11.157], [3.339, 4.675, 12.92], [4.939, 6.402, 5.229], [7.831, 2.153, 5.799], [10.212, 1.589, 11.583], [0.556, 6.224, 9.734], [4.55, 7.909, 7.309], [4.733, 2.087, 9.934], [6.599, 3.22, 7.857], [0.977, 0.293, 7.771], [2.572, 4.368, 7.99], [7.412, 2.525, 11.604], [10.485, 0.02, 9.072], [2.022, 5.692, 10.384], [7.478, 9.061, 10.357], [10.41, 6.859, 5.167], [5.591, 8.351, 12.165], [3.802, 6.824, 6.344], [7.671, 2.307, 10.013], [9.294, 2.764, 6.233], [8.083, 4.82, 9.554], [5.089, 1.95, 5.961], [6.494, 7.876, 10.967], [3.532, 1.407, 12.397], [7.906, 3.385, 8.834], [0.796, 2.612, 12.203], [3.947, 0.714, 7.862], [8.674, 10.091, 14.16], [9.305, 6.053, 7.384], [10.357, 1.366, 9.974], [6.349, 5.993, 7.339], [2.068, 5.355, 12.008], [4.603, 2.307, 11.544], [7.565, 9.588, 8.833], [6.233, 4.165, 5.402], [2.576, 4.33, 9.608], [6.339, 5.727, 5.732], [6.504, 0.295, 8.607], [5.012, 0.684, 9.136], [0.951, 9.289, 11.811], [2.498, 0.951, 5.717], [7.126, 8.416, 7.814], [6.422, 2.822, 6.27], [9.533, 4.225, 5.507], [9.575, 5.108, 11.762], [5.65, 7.323, 9.632], [4.232, 3.836, 11.843], [4.56, 10.016, 10.11], [5.906, 7.376, 8.044], [5.484, 1.353, 17.238], [8.925, 8.482, 19.76], [1.412, 0.762, 14.303], [8.84, 6.991, 23.404], [3.235, 5.64, 18.486], [1.837, 8.246, 21.82], [9.272, 3.69, 14.657], [1.84, 0.271, 22.014], [3.589, 9.658, 22.303], [5.339, 8.246, 21.822], [9.643, 0.266, 17.428], [0.093, 5.842, 23.827], [3.589, 3.035, 23.775], [8.84, 5.519, 22.018], [0.09, 8.281, 23.776], [5.338, 2.995, 21.818], [7.086, 3.034, 23.774], [7.089, 8.284, 23.779], [3.591, 0.595, 23.828], [8.906, 6.634, 19.094], [9.418, 5.787, 16.683], [2.434, 3.637, 13.862], [3.59, 4.406, 22.303], [0.09, 9.656, 22.306], [1.075, 1.126, 17.69], [10.372, 4.007, 20.049], [0.09, 3.033, 23.773], [7.089, 0.594, 23.833], [1.84, 2.996, 21.818], [6.901, 5.662, 16.055], [1.328, 6.698, 18.882], [3.59, 5.844, 23.831], [3.484, 4.276, 20.163], [8.839, 8.246, 21.822], [5.342, 0.27, 22.014], [2.101, 8.529, 19.463], [2.614, 9.153, 17.633], [5.338, 5.52, 22.015], [3.38, 9.319, 14.96], [7.089, 9.656, 22.308], [4.131, 1.944, 18.814], [1.841, 6.991, 23.402], [5.34, 8.733, 19.563], [3.814, 7.287, 19.501], [7.889, 7.161, 17.119], [8.839, 0.27, 22.019], [9.265, 0.989, 19.244], [5.34, 1.741, 23.402], [7.12, 4.196, 20.234], [8.839, 1.742, 23.403], [5.339, 6.991, 23.404], [7.088, 5.845, 23.828], [7.156, 9.38, 20.203], [2.221, 0.09, 16.221], [9.092, 3.531, 17.857], [0.09, 0.594, 23.829], [1.841, 1.743, 23.401], [0.233, 9.259, 20.098], [6.269, 7.481, 18.246], [8.555, 2.787, 19.66], [7.088, 4.407, 22.303], [8.989, 8.909, 17.802], [0.091, 4.407, 22.303], [6.722, 2.116, 18.801], [6.359, 2.98, 16.1], [7.2, 8.488, 15.778], [10.416, 5.275, 18.427], [1.842, 5.521, 22.012], [8.134, 4.028, 16.16], [3.586, 8.285, 23.773], [8.839, 2.996, 21.82], [5.322, 3.379, 19.641], [3.023, 6.873, 10.098], [2.954, 8.819, 9.54], [4.909, 4.517, 18.049], [3.603, 9.7, 20.213], [5.933, 10.4, 14.763], [4.438, 9.844, 13.132], [1.713, 4.287, 17.98], [5.328, 9.929, 17.88], [0.1, 0.152, 12.205], [3.751, 1.406, 16.23], [2.005, 2.527, 19.26], [4.222, 5.541, 13.879], [3.768, 6.409, 16.697], [0.237, 9.826, 15.919], [4.944, 4.735, 15.82], [2.099, 1.982, 13.3], [10.428, 9.946, 14.167], [4.697, 8.384, 16.377], [0.172, 4.521, 13.382], [7.867, 0.578, 16.454]]}, "structure_after_r2SCAN": {"cell_angstrom": [10.5, 10.5, 29.0], "elements": "Si O O O O O O O O O Si Si O Si O O O O O Si O O Si Si Si O O Si O O O O O Si Si Si Si O O O Si O Si O O Si O Si O O O O O O O Si Si O O Si O Si Si O O Si O O O O O Si Hf Hf O Hf Hf O O O Hf O Hf O O O O O O O O O O O Hf Hf O O O O O O O O O O O Hf O O O Hf O Hf Hf O Hf O O Hf O Hf Hf O O Hf O O Hf O O Hf Hf O Hf O O O Hf O Hf O O Hf O Sm O O O Sm O O O O Sm O O O Sm Al Al Sm Sm O", "tags": "01001000000011111010000110011010001111010101011010101011001001100001111011121212221222222221112211222112122112121211121212221112211121211112122111111111111111111111", "positions_angstrom": [[1.001, 0.464, 6.165], [0.67, 9.256, 9.91], [0.733, 9.462, 5.538], [10.414, 1.648, 5.824], [2.549, 9.297, 11.533], [9.079, 9.995, 8.502], [3.467, 5.588, 7.377], [7.79, 6.24, 5.177], [2.524, 7.428, 5.552], [0.857, 7.606, 7.49], [3.625, 1.691, 6.629], [9.263, 5.832, 5.76], [8.685, 1.62, 12.085], [7.519, 9.356, 14.925], [5.99, 1.758, 12.058], [7.278, 3.976, 11.94], [7.454, 6.578, 11.338], [1.061, 4.887, 7.727], [0.428, 8.198, 12.741], [0.24, 6.236, 8.12], [2.949, 3.075, 7.115], [9.174, 3.035, 7.857], [0.988, 7.881, 5.888], [8.185, 5.164, 11.243], [3.318, 4.678, 12.862], [4.939, 6.402, 5.229], [7.831, 2.153, 5.799], [10.2, 1.463, 11.603], [0.492, 6.184, 9.739], [4.55, 7.909, 7.309], [4.726, 2.154, 9.853], [6.599, 3.22, 7.857], [0.977, 0.293, 7.771], [2.572, 4.368, 7.99], [7.4, 2.416, 11.568], [10.494, -0.001, 9.054], [1.951, 5.647, 10.403], [7.486, 9.008, 10.335], [10.41, 6.859, 5.167], [5.605, 8.276, 12.145], [3.802, 6.824, 6.344], [7.618, 2.278, 9.963], [9.294, 2.764, 6.233], [8.187, 4.761, 9.623], [5.089, 1.95, 5.961], [6.514, 7.821, 10.957], [3.453, 1.444, 12.244], [7.906, 3.385, 8.834], [0.734, 2.495, 12.249], [3.947, 0.714, 7.862], [8.61, 9.585, 13.781], [9.305, 6.053, 7.384], [10.407, 1.319, 9.976], [6.349, 5.993, 7.339], [2.011, 5.275, 12.01], [4.556, 2.333, 11.463], [7.565, 9.588, 8.833], [6.233, 4.165, 5.402], [2.544, 4.304, 9.603], [6.339, 5.727, 5.732], [6.504, 0.295, 8.607], [5.026, 0.719, 9.136], [0.974, 9.148, 11.598], [2.498, 0.951, 5.717], [7.126, 8.416, 7.814], [6.422, 2.822, 6.27], [9.533, 4.225, 5.507], [9.588, 5.148, 11.97], [5.604, 7.339, 9.616], [4.268, 3.87, 11.804], [4.612, 10.079, 10.152], [5.906, 7.376, 8.044], [5.545, 0.464, 16.713], [8.862, 7.489, 19.295], [1.474, 0.474, 14.119], [8.815, 6.164, 22.922], [3.18, 4.802, 18.127], [1.812, 7.418, 21.337], [9.29, 2.96, 14.263], [1.815, -0.556, 21.532], [3.564, 8.83, 21.821], [5.314, 7.418, 21.339], [9.761, -0.616, 17.203], [0.068, 5.014, 23.345], [3.564, 2.207, 23.292], [8.815, 4.692, 21.536], [0.064, 7.454, 23.294], [5.313, 2.168, 21.336], [7.06, 2.206, 23.292], [7.064, 7.456, 23.297], [3.566, -0.233, 23.346], [8.844, 5.696, 18.483], [9.618, 5.111, 15.975], [2.56, 3.525, 13.846], [3.565, 3.579, 21.821], [0.064, 8.829, 21.824], [1.141, 0.318, 17.367], [10.369, 3.261, 19.566], [0.065, 2.206, 23.29], [7.064, -0.233, 23.35], [1.815, 2.169, 21.336], [6.88, 4.82, 15.603], [1.3, 5.86, 18.485], [3.565, 5.016, 23.348], [3.479, 3.416, 19.707], [8.814, 7.418, 21.339], [5.316, -0.557, 21.532], [2.065, 7.724, 18.987], [2.456, 8.346, 17.161], [5.313, 4.693, 21.532], [3.319, 8.738, 14.571], [7.064, 8.829, 21.826], [4.151, 1.081, 18.297], [1.816, 6.164, 22.919], [5.312, 7.928, 19.014], [3.807, 6.493, 19.003], [7.891, 6.35, 16.568], [8.814, -0.558, 21.536], [9.388, 0.346, 18.887], [5.315, 0.914, 22.919], [7.07, 3.39, 19.758], [8.814, 0.914, 22.921], [5.314, 6.164, 22.922], [7.063, 5.017, 23.346], [7.148, 8.5, 19.693], [2.261, -0.526, 15.852], [9.058, 2.874, 17.377], [0.065, -0.233, 23.346], [1.816, 0.916, 22.919], [0.142, 8.417, 19.563], [6.299, 6.683, 17.704], [8.556, 2.082, 19.188], [7.063, 3.58, 21.821], [9.021, 8.029, 17.37], [0.066, 3.58, 21.82], [6.758, 1.316, 18.262], [6.383, 2.115, 15.573], [7.295, 7.748, 15.252], [10.447, 4.459, 17.88], [1.817, 4.694, 21.529], [8.049, 3.18, 15.694], [3.56, 7.457, 23.291], [8.814, 2.168, 21.337], [5.312, 2.489, 19.153], [2.956, 6.821, 10.1], [3.05, 8.788, 9.393], [4.908, 3.719, 17.622], [3.572, 8.887, 19.722], [5.996, 9.903, 14.732], [4.404, 9.855, 13.028], [1.696, 3.45, 17.49], [5.207, 9.06, 17.322], [0.073, -0.044, 12.09], [3.818, 0.85, 15.634], [1.945, 1.689, 18.963], [4.219, 5.562, 13.798], [3.559, 5.483, 16.318], [0.27, 9.248, 15.497], [4.73, 3.732, 15.416], [2.056, 1.873, 13.273], [10.355, 9.564, 13.839], [4.59, 7.36, 15.713], [0.086, 4.571, 13.792], [8.022, -0.232, 16.229]]}, "notes_on_the_results": {"known_limit": "Where our DFT code holds a lanthanide's 4f shell in the core, it uses pslibrary's PAW files with an added f projector. That projector was set by agreement with VASP, so a repeat in VASP isn't wholly independent. "}, "run_times": ["melt and quench of 2 cells with the learned potential PET-MAD, 64 runs (164 atoms): 2,030 to 4,439 s each on 4 vCPUs (AMD EPYC, Intel Xeon).", "r²SCAN relaxation in our DFT code, 128 runs (164 atoms): 111 to 1,265 s each on 16 vCPUs (AMD EPYC, Intel Xeon).", "HSE06 single point in our DFT code, 4 runs (164 atoms): 467 to 897 s each on 16 vCPUs (AMD EPYC, Intel Xeon)."]}